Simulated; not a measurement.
{"formula": "Mg7Si8O22(O2)", "space_group": "C2/m", "property": "infrared spectrum", "method": {"name": "r²SCAN, from the harmonic vibrations at Γ and the Born charges", "program": "dft", "known_error": "In our tests of r²SCAN on 200 measured infrared and Raman lines of 41 crystals, half of the frequencies were within 1.6% and nine in ten within 7%, soft ones worst, but no intensity was compared with a measurement."}, "notes": ["By symmetry, the optical modes are 28Ag + 29Bg, seen in Raman spectra alone; and 26Au + 31Bu, seen in infrared spectra alone.", "Only a few kinds of bond are examined in naming a mode's motion, so it may also stretch others.", "The lines are at their harmonic, transverse frequencies. Stability away from Γ wasn't calculated. Intensities are areas, averaged over directions and for a mole of the formula as it's written. A relative one has the largest as 100, and is null where symmetry forbids the line. Brackets give the direction of the field that is absorbed. Only the main shares of the kinetic energy are given.", "The remaining notes are on the crystal's structure and ground state.", "The gap in r²SCAN is typically 20 to 30% too narrow, by our tests."], "caution": "Some of these results are doubtful; see the notes after them.", "values": {"infrared_active_lines": 57, "strongest_line_cm-1": 985, "its_intensity_km_per_mol": 3859, "total_intensity_km_per_mol": 25605, "highest_polar_longitudinal_frequency_cm-1": 1180, "lines": [{"frequency_cm-1": 78, "symmetry": "Bg", "relative_intensity": null, "raman_active": true, "kinetic_energy": "O 75%, Si 22%"}, {"frequency_cm-1": 87, "symmetry": "Ag", "relative_intensity": null, "raman_active": true, "kinetic_energy": "O 81%, Si 18%"}, {"frequency_cm-1": 92, "symmetry": "Au (∥ b)", "relative_intensity": 0, "raman_active": false, "kinetic_energy": "O 73%, Si 27%"}, {"frequency_cm-1": 100, "symmetry": "Bu (⊥ b)", "relative_intensity": 0, "raman_active": false, "kinetic_energy": "O 93%"}, {"frequency_cm-1": 118, "symmetry": "Bg", "relative_intensity": null, "raman_active": true, "kinetic_energy": "O 52%, Si 43%"}, {"frequency_cm-1": 155, "symmetry": "Bu (⊥ b)", "relative_intensity": 0, "raman_active": false, "kinetic_energy": "O 56%, Mg 28%, Si 16%"}, {"frequency_cm-1": 161, "symmetry": "Bg", "relative_intensity": null, "raman_active": true, "kinetic_energy": "O 51%, Si 30%, Mg 19%"}, {"frequency_cm-1": 168, "symmetry": "Bu (⊥ b)", "relative_intensity": 0, "raman_active": false, "kinetic_energy": "Mg 51%, O 41%"}, {"frequency_cm-1": 168, "symmetry": "Ag", "relative_intensity": null, "raman_active": true, "kinetic_energy": "O 63%, Si 30%"}, {"frequency_cm-1": 171, "symmetry": "Bg", "relative_intensity": null, "raman_active": true, "kinetic_energy": "Mg 50%, O 46%"}, {"frequency_cm-1": 179, "symmetry": "Ag", "relative_intensity": null, "raman_active": true, "kinetic_energy": "O 60%, Si 29%"}, {"frequency_cm-1": 182, "symmetry": "Au (∥ b)", "relative_intensity": 3, "raman_active": false, "kinetic_energy": "O 51%, Mg 35%"}, {"frequency_cm-1": 183, "symmetry": "Bu (⊥ b)", "relative_intensity": 9, "raman_active": false, "kinetic_energy": "O 67%, Mg 31%"}, {"frequency_cm-1": 185, "symmetry": "Bg", "relative_intensity": null, "raman_active": true, "kinetic_energy": "Mg 52%, O 41%"}, {"frequency_cm-1": 191, "symmetry": "Bu (⊥ b)", "relative_intensity": 3, "raman_active": false, "kinetic_energy": "O 68%, Mg 23%"}, {"frequency_cm-1": 204, "symmetry": "Bg", "relative_intensity": null, "raman_active": true, "kinetic_energy": "O 51%, Mg 30%, Si 20%"}, {"frequency_cm-1": 214, "symmetry": "Au (∥ b)", "relative_intensity": 0, "raman_active": false, "kinetic_energy": "O 64%, Si 23%"}, {"frequency_cm-1": 217, "symmetry": "Ag", "relative_intensity": null, "raman_active": true, "kinetic_energy": "O 48%, Mg 29%, Si 24%"}, {"frequency_cm-1": 220, "symmetry": "Bu (⊥ b)", "relative_intensity": 3, "raman_active": false, "kinetic_energy": "Mg 56%, O 35%"}, {"frequency_cm-1": 230, "symmetry": "Ag", "relative_intensity": null, "raman_active": true, "kinetic_energy": "Mg 48%, O 42%"}, {"frequency_cm-1": 236, "symmetry": "Bu (⊥ b)", "relative_intensity": 0, "raman_active": false, "kinetic_energy": "O 53%, Mg 39%"}, {"frequency_cm-1": 237, "symmetry": "Bg", "relative_intensity": null, "raman_active": true, "kinetic_energy": "O 49%, Mg 44%"}, {"frequency_cm-1": 237, "symmetry": "Au (∥ b)", "relative_intensity": 0, "raman_active": false, "kinetic_energy": "O 58%, Mg 25%, Si 17%"}, {"frequency_cm-1": 244, "symmetry": "Bu (⊥ b)", "relative_intensity": 2, "raman_active": false, "kinetic_energy": "O 47%, Mg 30%, Si 23%"}, {"frequency_cm-1": 260, "symmetry": "Ag", "relative_intensity": null, "raman_active": true, "kinetic_energy": "O 68%, Si 27%"}, {"frequency_cm-1": 264, "symmetry": "Bu (⊥ b)", "relative_intensity": 4, "raman_active": false, "kinetic_energy": "O 48%, Mg 48%"}, {"frequency_cm-1": 279, "symmetry": "Bu (⊥ b)", "relative_intensity": 5, "raman_active": false, "kinetic_energy": "O 76%"}, {"frequency_cm-1": 279, "symmetry": "Bg", "relative_intensity": null, "raman_active": true, "kinetic_energy": "O 46%, Mg 45%"}, {"frequency_cm-1": 281, "symmetry": "Au (∥ b)", "relative_intensity": 1, "raman_active": false, "kinetic_energy": "O 69%, Mg 20%"}, {"frequency_cm-1": 290, "symmetry": "Au (∥ b)", "relative_intensity": 4, "raman_active": false, "kinetic_energy": "O 56%, Mg 34%"}, {"frequency_cm-1": 290, "symmetry": "Bg", "relative_intensity": null, "raman_active": true, "kinetic_energy": "O 52%, Mg 40%"}, {"frequency_cm-1": 295, "symmetry": "Ag", "relative_intensity": null, "raman_active": true, "kinetic_energy": "O 78%"}, {"frequency_cm-1": 300, "symmetry": "Bu (⊥ b)", "relative_intensity": 3, "raman_active": false, "kinetic_energy": "O 54%, Mg 44%"}, {"frequency_cm-1": 304, "symmetry": "Au (∥ b)", "relative_intensity": 2, "raman_active": false, "kinetic_energy": "O 52%, Mg 30%, Si 18%"}, {"frequency_cm-1": 307, "symmetry": "Ag", "relative_intensity": null, "raman_active": true, "kinetic_energy": "O 86%"}, {"frequency_cm-1": 313, "symmetry": "Bu (⊥ b)", "relative_intensity": 0, "raman_active": false, "kinetic_energy": "Mg 62%, O 35%"}, {"frequency_cm-1": 320, "symmetry": "Bg", "relative_intensity": null, "raman_active": true, "kinetic_energy": "Mg 45%, O 43%"}, {"frequency_cm-1": 324, "symmetry": "Au (∥ b)", "relative_intensity": 7, "raman_active": false, "kinetic_energy": "Mg 59%, O 32%"}, {"frequency_cm-1": 326, "symmetry": "Bu (⊥ b)", "relative_intensity": 6, "raman_active": false, "kinetic_energy": "Mg 67%, O 30%"}, {"frequency_cm-1": 340, "symmetry": "Bg", "relative_intensity": null, "raman_active": true, "kinetic_energy": "O 50%, Mg 42%"}, {"frequency_cm-1": 341, "symmetry": "Ag", "relative_intensity": null, "raman_active": true, "kinetic_energy": "Mg 51%, O 44%"}, {"frequency_cm-1": 346, "symmetry": "Ag", "relative_intensity": null, "raman_active": true, "kinetic_energy": "O 85%"}, {"frequency_cm-1": 354, "symmetry": "Bu (⊥ b)", "relative_intensity": 19, "raman_active": false, "kinetic_energy": "O 68%, Mg 30%"}, {"frequency_cm-1": 355, "symmetry": "Au (∥ b)", "relative_intensity": 3, "raman_active": false, "kinetic_energy": "O 46%, Si 28%, Mg 26%"}, {"frequency_cm-1": 356, "symmetry": "Bg", "relative_intensity": null, "raman_active": true, "kinetic_energy": "Mg 39%, O 38%, Si 23%"}, {"frequency_cm-1": 368, "symmetry": "Ag", "relative_intensity": null, "raman_active": true, "kinetic_energy": "O 73%, Mg 23%"}, {"frequency_cm-1": 370, "symmetry": "Au (∥ b)", "relative_intensity": 0, "raman_active": false, "kinetic_energy": "O 43%, Mg 31%, Si 26%"}, {"frequency_cm-1": 371, "symmetry": "Bu (⊥ b)", "relative_intensity": 1, "raman_active": false, "kinetic_energy": "O 65%, Mg 25%"}, {"frequency_cm-1": 378, "symmetry": "Bg", "relative_intensity": null, "raman_active": true, "kinetic_energy": "O 75%"}, {"frequency_cm-1": 379, "symmetry": "Ag", "relative_intensity": null, "raman_active": true, "kinetic_energy": "O 91%"}, {"frequency_cm-1": 384, "symmetry": "Bg", "relative_intensity": null, "raman_active": true, "kinetic_energy": "O 54%, Mg 37%"}, {"frequency_cm-1": 393, "symmetry": "Ag", "relative_intensity": null, "raman_active": true, "kinetic_energy": "O 96%"}, {"frequency_cm-1": 399, "symmetry": "Au (∥ b)", "relative_intensity": 0, "raman_active": false, "kinetic_energy": "O 63%, Si 26%"}, {"frequency_cm-1": 406, "symmetry": "Bu (⊥ b)", "relative_intensity": 14, "raman_active": false, "kinetic_energy": "O 60%, Mg 35%"}, {"frequency_cm-1": 418, "symmetry": "Bu (⊥ b)", "relative_intensity": 9, "raman_active": false, "kinetic_energy": "O 49%, Mg 40%"}, {"frequency_cm-1": 422, "symmetry": "Au (∥ b)", "relative_intensity": 2, "raman_active": false, "kinetic_energy": "O 92%"}, {"frequency_cm-1": 425, "symmetry": "Bg", "relative_intensity": null, "raman_active": true, "kinetic_energy": "O 54%, Mg 30%, Si 16%"}, {"frequency_cm-1": 436, "symmetry": "Ag", "relative_intensity": null, "raman_active": true, "kinetic_energy": "O 66%, Si 28%"}, {"frequency_cm-1": 438, "symmetry": "Bu (⊥ b)", "relative_intensity": 30, "raman_active": false, "kinetic_energy": "O 49%, Mg 35%, Si 16%"}, {"frequency_cm-1": 441, "symmetry": "Au (∥ b)", "relative_intensity": 10, "raman_active": false, "kinetic_energy": "O 69%, Si 19%"}, {"frequency_cm-1": 458, "symmetry": "Bg", "relative_intensity": null, "raman_active": true, "kinetic_energy": "Mg 45%, O 38%, Si 17%"}, {"frequency_cm-1": 463, "symmetry": "Bu (⊥ b)", "relative_intensity": 7, "raman_active": false, "kinetic_energy": "O 61%, Mg 29%"}, {"frequency_cm-1": 475, "symmetry": "Au (∥ b)", "relative_intensity": 42, "raman_active": false, "kinetic_energy": "O 78%, Si 19%"}, {"frequency_cm-1": 479, "symmetry": "Ag", "relative_intensity": null, "raman_active": true, "kinetic_energy": "Mg 58%, O 32%"}, {"frequency_cm-1": 484, "symmetry": "Bu (⊥ b)", "relative_intensity": 15, "raman_active": false, "kinetic_energy": "O 83%"}, {"frequency_cm-1": 487, "symmetry": "Bg", "relative_intensity": null, "raman_active": true, "kinetic_energy": "O 76%, Si 17%"}, {"frequency_cm-1": 491, "symmetry": "Ag", "relative_intensity": null, "raman_active": true, "kinetic_energy": "O 87%"}, {"frequency_cm-1": 497, "symmetry": "Bg", "relative_intensity": null, "raman_active": true, "kinetic_energy": "O 77%, Si 18%"}, {"frequency_cm-1": 503, "symmetry": "Au (∥ b)", "relative_intensity": 5, "raman_active": false, "kinetic_energy": "O 61%, Si 23%, Mg 17%"}, {"frequency_cm-1": 512, "symmetry": "Bu (⊥ b)", "relative_intensity": 24, "raman_active": false, "kinetic_energy": "O 77%, Mg 20%"}, {"frequency_cm-1": 514, "symmetry": "Ag", "relative_intensity": null, "raman_active": true, "kinetic_energy": "O 95%"}, {"frequency_cm-1": 519, "symmetry": "Bu (⊥ b)", "relative_intensity": 16, "raman_active": false, "kinetic_energy": "O 68%, Si 25%"}, {"frequency_cm-1": 519, "symmetry": "Au (∥ b)", "relative_intensity": 5, "raman_active": false, "kinetic_energy": "O 86%"}, {"frequency_cm-1": 523, "symmetry": "Bg", "relative_intensity": null, "raman_active": true, "kinetic_energy": "O 70%, Si 22%"}, {"frequency_cm-1": 533, "symmetry": "Bu (⊥ b)", "relative_intensity": 3, "raman_active": false, "kinetic_energy": "O 60%, Si 22%, Mg 18%"}, {"frequency_cm-1": 534, "symmetry": "Au (∥ b)", "relative_intensity": 1, "raman_active": false, "kinetic_energy": "O 74%, Si 18%"}, {"frequency_cm-1": 541, "symmetry": "Bg", "relative_intensity": null, "raman_active": true, "kinetic_energy": "O 73%, Mg 18%"}, {"frequency_cm-1": 541, "symmetry": "Ag", "relative_intensity": null, "raman_active": true, "kinetic_energy": "O 73%, Si 22%"}, {"frequency_cm-1": 558, "symmetry": "Bg", "relative_intensity": null, "raman_active": true, "kinetic_energy": "O 75%"}, {"frequency_cm-1": 597, "symmetry": "Ag", "relative_intensity": null, "raman_active": true, "kinetic_energy": "O 62%, Mg 27%"}, {"frequency_cm-1": 624, "symmetry": "Au (∥ b)", "relative_intensity": 10, "raman_active": false, "kinetic_energy": "O 57%, Mg 40%"}, {"frequency_cm-1": 645, "symmetry": "Bu (⊥ b)", "relative_intensity": 6, "raman_active": false, "kinetic_energy": "O 65%, Si 26%"}, {"frequency_cm-1": 653, "symmetry": "Bg", "relative_intensity": null, "raman_active": true, "kinetic_energy": "O 55%, Si 37%"}, {"frequency_cm-1": 668, "symmetry": "Au (∥ b)", "relative_intensity": 2, "raman_active": false, "kinetic_energy": "O 70%, Si 26%"}, {"frequency_cm-1": 670, "symmetry": "Ag", "relative_intensity": null, "raman_active": true, "kinetic_energy": "O 76%, Si 22%"}, {"frequency_cm-1": 733, "symmetry": "Bu (⊥ b)", "relative_intensity": 3, "raman_active": false, "kinetic_energy": "Si 74%, O 25%", "motion": "stretches Si–O"}, {"frequency_cm-1": 750, "symmetry": "Ag", "relative_intensity": null, "raman_active": true, "kinetic_energy": "O 65%, Si 33%", "motion": "stretches O–O"}, {"frequency_cm-1": 752, "symmetry": "Ag", "relative_intensity": null, "raman_active": true, "kinetic_energy": "O 62%, Si 36%"}, {"frequency_cm-1": 762, "symmetry": "Bg", "relative_intensity": null, "raman_active": true, "kinetic_energy": "Si 81%, O 18%", "motion": "stretches Si–O"}, {"frequency_cm-1": 765, "symmetry": "Bu (⊥ b)", "relative_intensity": 1, "raman_active": false, "kinetic_energy": "Si 80%, O 19%", "motion": "stretches Si–O"}, {"frequency_cm-1": 774, "symmetry": "Au (∥ b)", "relative_intensity": 0, "raman_active": false, "kinetic_energy": "Si 81%, O 18%", "motion": "stretches Si–O"}, {"frequency_cm-1": 787, "symmetry": "Ag", "relative_intensity": null, "raman_active": true, "kinetic_energy": "Si 79%, O 21%", "motion": "stretches Si–O"}, {"frequency_cm-1": 888, "symmetry": "Bg", "relative_intensity": null, "raman_active": true, "kinetic_energy": "O 75%, Si 24%", "motion": "stretches Si–O"}, {"frequency_cm-1": 903, "symmetry": "Au (∥ b)", "relative_intensity": 20, "raman_active": false, "kinetic_energy": "O 76%, Si 24%", "motion": "stretches Si–O"}, {"frequency_cm-1": 905, "symmetry": "Bu (⊥ b)", "relative_intensity": 27, "raman_active": false, "kinetic_energy": "O 68%, Si 32%", "motion": "stretches Si–O"}, {"frequency_cm-1": 922, "symmetry": "Ag", "relative_intensity": null, "raman_active": true, "kinetic_energy": "O 68%, Si 32%", "motion": "stretches Si–O"}, {"frequency_cm-1": 936, "symmetry": "Bg", "relative_intensity": null, "raman_active": true, "kinetic_energy": "O 65%, Si 34%", "motion": "stretches Si–O"}, {"frequency_cm-1": 961, "symmetry": "Bu (⊥ b)", "relative_intensity": 86, "raman_active": false, "kinetic_energy": "O 60%, Si 40%", "motion": "stretches Si–O"}, {"frequency_cm-1": 970, "symmetry": "Au (∥ b)", "relative_intensity": 27, "raman_active": false, "kinetic_energy": "O 76%, Si 24%", "motion": "stretches Si–O"}, {"frequency_cm-1": 980, "symmetry": "Bg", "relative_intensity": null, "raman_active": true, "kinetic_energy": "O 75%, Si 25%", "motion": "stretches Si–O"}, {"frequency_cm-1": 985, "symmetry": "Bu (⊥ b)", "relative_intensity": 100, "raman_active": false, "kinetic_energy": "O 75%, Si 25%", "motion": "stretches Si–O"}, {"frequency_cm-1": 986, "symmetry": "Ag", "relative_intensity": null, "raman_active": true, "kinetic_energy": "O 74%, Si 26%", "motion": "stretches Si–O"}, {"frequency_cm-1": 1008, "symmetry": "Au (∥ b)", "relative_intensity": 11, "raman_active": false, "kinetic_energy": "O 68%, Si 32%", "motion": "stretches Si–O"}, {"frequency_cm-1": 1027, "symmetry": "Ag", "relative_intensity": null, "raman_active": true, "kinetic_energy": "O 62%, Si 38%", "motion": "stretches Si–O"}, {"frequency_cm-1": 1040, "symmetry": "Bu (⊥ b)", "relative_intensity": 17, "raman_active": false, "kinetic_energy": "O 66%, Si 34%", "motion": "stretches Si–O"}, {"frequency_cm-1": 1041, "symmetry": "Bg", "relative_intensity": null, "raman_active": true, "kinetic_energy": "O 64%, Si 36%", "motion": "stretches Si–O"}, {"frequency_cm-1": 1053, "symmetry": "Ag", "relative_intensity": null, "raman_active": true, "kinetic_energy": "O 66%, Si 34%", "motion": "stretches Si–O"}, {"frequency_cm-1": 1076, "symmetry": "Au (∥ b)", "relative_intensity": 28, "raman_active": false, "kinetic_energy": "O 82%, Si 18%", "motion": "stretches Si–O"}, {"frequency_cm-1": 1082, "symmetry": "Bg", "relative_intensity": null, "raman_active": true, "kinetic_energy": "O 79%, Si 20%", "motion": "stretches Si–O"}, {"frequency_cm-1": 1097, "symmetry": "Au (∥ b)", "relative_intensity": 48, "raman_active": false, "kinetic_energy": "O 66%, Si 34%", "motion": "stretches Si–O"}, {"frequency_cm-1": 1106, "symmetry": "Bu (⊥ b)", "relative_intensity": 19, "raman_active": false, "kinetic_energy": "O 80%, Si 19%", "motion": "stretches Si–O"}, {"frequency_cm-1": 1116, "symmetry": "Bg", "relative_intensity": null, "raman_active": true, "kinetic_energy": "O 82%, Si 17%", "motion": "stretches Si–O"}, {"frequency_cm-1": 1126, "symmetry": "Ag", "relative_intensity": null, "raman_active": true, "kinetic_energy": "O 76%, Si 23%", "motion": "stretches Si–O"}, {"frequency_cm-1": 1146, "symmetry": "Au (∥ b)", "relative_intensity": 0, "raman_active": false, "kinetic_energy": "O 72%, Si 27%", "motion": "stretches Si–O"}]}, "structure": {"cell": {"a": 9.611, "b": 18.12, "c": 5.268, "beta": 100.28}, "sites": [["Mg", "2a", 0, 0, 0], ["Mg", "4g", 0, 0.1799, 0], ["Mg", "4h", 0, 0.0999, 0.5], ["Mg", "4h", 0, 0.2638, 0.5], ["Si", "8j", 0.2062, 0.3288, 0.2451], ["Si", "8j", 0.2179, 0.4155, 0.7543], ["O", "4i", 0.0673, 0, 0.6089], ["O", "4i", 0.3351, 0, 0.2918], ["O", "8j", 0.1119, 0.0896, 0.1893], ["O", "8j", 0.1178, 0.254, 0.2207], ["O", "8j", 0.1221, 0.1786, 0.7038], ["O", "8j", 0.1526, 0.3654, 0.5018], ["O", "8j", 0.157, 0.3822, -0.0025]], "relaxed_in": "r²SCAN", "starting_structure": "a calculated one from the Alexandria database"}, "ground_state": {"method": "r²SCAN", "program": "dft", "energy_above_hull_meV_per_atom": 50, "magnetic_order": "none"}, "notes_on_the_results": {"notes": ["The second strongest line, at 961 cm⁻¹, is 86% as strong as the strongest, so a small error could make them change places.", "The Born charges, as means over directions and each element's atoms, are 2.03 for Mg, 3.18 for Si and −1.65 for O. A line's dipole needn't follow from the mean Born charges, since their principal values run from 1.60 to 2.38 for Mg and from −3.02 to −0.70 for O."]}, "run_times": {"this_property": ["r²SCAN DFPT Γ-point phonons, permittivity and Born charges with their ground state (39 atoms, 24 k-points, further k-points of its own for the field's response): 6 s on one H100 GPU."]}}